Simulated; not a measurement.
{"formula": "TiV3Zn2C2", "space_group": "P3m1", "property": "relaxed structure and formation energy", "method": {"name": "r²SCAN", "program": "dft", "known_error": "On alloys and other crystals with few anions or none in our tests, it missed measured formation enthalpies by 0.05 eV per atom and volumes by 1.5% on average. Its competing phases and elements may have used any of our builds. Put on one zero, their energies agreed within 0.13 meV per atom in nine of ten, but about one magnetic run in fifty ended in another state."}, "notes": ["A learned potential took the relaxation's first steps, and DFT finished it. No distortion of lower symmetry was looked for, except any that an order of spins or orbitals brings, so the crystal may be unstable against one.", "The hull is built from a list of measured and predicted phases of these elements, in the same method. Most of those were relaxed by a learned potential and then loosely by DFT, which in a few left the potential's cell as it was.", "In our tests the cohesive energies of 22 transition metals missed by 0.4 eV per atom on average, and a compound carries its elements' errors in proportion.", "The states at the Fermi level are averaged over about 0.1 eV.", "A label such as V1 counts that element's sites, in the structure's order.", "Our list of phases has no other structure of this formula, so none was compared."], "values": {"formation_energy_eV_per_atom": -0.466, "energy_above_hull_meV_per_atom": 45, "cohesive_energy_eV_per_atom": 5.07, "band_gap_eV": 0.0, "states_at_fermi_level_per_eV_per_atom": 0.65, "unenhanced_sommerfeld_coefficient_mJ_per_K2_per_mol_of_atoms": 1.53, "density_g_per_cm3": 6.03, "volume_Å3_per_atom": 12.24, "magnetic_order": "none", "dimensions_of_bonding": 3, "is_polar": true, "nearest_neighbours_Å": {"V–C": 2.0, "Ti–C": 2.08, "V–Zn": 2.73}, "neighbours": {"Ti": "3 C at 2.08 Å, 3 Zn at 2.82 Å, 3 V at 2.84 Å and 6 Ti at 2.94 Å", "V1 and V2": "3 C at 2.01 Å, 9 V at 2.74 to 2.94 Å and 3 Zn at 2.73 to 2.75 Å", "V3": "3 C at 2.00 Å, 3 Zn at 2.73 Å, 3 Ti at 2.84 Å and 6 V at 2.94 Å", "Zn1": "6 V at 2.73 Å and 6 Zn at 2.94 Å [anticuboctahedron]", "Zn2": "3 V at 2.75 Å, 3 Ti at 2.82 Å and 6 Zn at 2.94 Å [anticuboctahedron]", "C1": "6 V at 2.01 Å [CV₆ octahedron, angles 86 to 94°]", "C2": "3 V at 2.00 Å and 3 Ti at 2.08 Å [CV₃Ti₃ octahedron, angles 88 to 94°]"}, "lowest_mixture_of_other_formulas": [{"formula": "V2C", "space_group": "Pnma", "share_of_atoms": 0.438, "formation_energy_eV_per_atom": -0.572, "structure_is_by_analogy": true}, {"formula": "VZn3", "space_group": "Pm-3m", "share_of_atoms": 0.333, "formation_energy_eV_per_atom": -0.106, "structure_is_from": "the Materials Project"}, {"formula": "Ti6C5", "space_group": "C2/m", "share_of_atoms": 0.229, "formation_energy_eV_per_atom": -0.984, "structure_is_from": "Alexandria"}], "energy_above_that_mixture_meV_per_atom": 45}, "structure": {"cell": {"a": 2.935, "c": 13.126}, "sites": [["Ti", "1a", 0, 0, 0], ["V", "1a", 0, 0, 0.336], ["V", "1b", "1/3", "2/3", 0.5001], ["V", "1b", "1/3", "2/3", 0.8268], ["Zn", "1a", 0, 0, 0.6635], ["Zn", "1b", "1/3", "2/3", 0.1714], ["C", "1c", "2/3", "1/3", 0.4182], ["C", "1c", "2/3", "1/3", 0.908]], "relaxed_in": "r²SCAN", "before_relaxation": {"source": "a calculated one, made by putting other elements into a structure from the Materials Project or the Crystallography Open Database and relaxing it with the learned potential PET-OMat", "space_group": "P3m1", "cell": {"a": 2.95, "c": 13.241}, "sites": [["Ti", "1a", 0, 0, 0], ["V", "1a", 0, 0, 0.3363], ["V", "1b", "1/3", "2/3", 0.5008], ["V", "1b", "1/3", "2/3", 0.8268], ["Zn", "1a", 0, 0, 0.6632], ["Zn", "1b", "1/3", "2/3", 0.1723], ["C", "1c", "2/3", "1/3", 0.4187], ["C", "1c", "2/3", "1/3", 0.9085]]}}, "notes_on_the_results": {"notes": ["Through its 3 C, Ti shares edges with 3 V, and corners with 6 Ti (Ti–C–Ti 90°) and 3 V. Through their 3 C, V1 and V2 each share edges with 3 V, and corners with 9 V (V–C–V 94 to 180°). Through its 3 C, V3 shares edges with 3 Ti, and corners with 3 Ti and 6 V (V–C–V 94°). That count leaves out Zn.", "The formation energy is relative to ω-Ti (lower in r²SCAN than its usual form), bcc V, hcp Zn and graphite.", "The V₂C in the mixture lies 9 meV per atom below a measured form, which is in space group Pbcn (COD 1533881).", "No lower state came from starting with parallel or opposed spins. The first, coarse run had moments, which died in the relaxation."]}, "run_times": {"relaxation_and_ground_state": ["The learned potential PET-OMat, first guess at the structure, which DFT may not use (8 atoms): 8 s on 4 vCPUs (Intel Xeon).", "r²SCAN single point, 8 runs (8 atoms): from 10 s (432 k-points, light settings) to 23 s (432 k-points, spin-polarised, light settings) on 4 vCPUs (AMD EPYC), summing to 2.0 min.", "r²SCAN single point, 3 runs (16 atoms, spin-polarised, light settings): from 17 s (225 k-points) to 49 s (288 k-points) on 16 vCPUs (AMD EPYC), summing to 94 s.", "r²SCAN relaxation, 2 runs (8 atoms, 441 k-points, spin-polarised, 5 steps): 16 to 17 s each on 16 vCPUs (AMD EPYC).", "r²SCAN single point with band energies (8 atoms, 507 k-points, bands at 259 k-points): 9 s on 16 vCPUs (AMD EPYC).", "Together these used 45 vCPU-minutes."]}}